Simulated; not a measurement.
{"series": "the passivants of one O vacancy (at O107, a vacancy of O) in a stack of Al₂O₃ on Ga-terminated GaAs(001), by the passivant", "what_changes": "the passivant", "about": "These values are gathered from the members' own records, and the series may have further members that aren't given here. A pair of members is compared in the methods that have both. The methods disagree on it if two put it in opposite orders, each by more than any stated margin, and it's otherwise too close to tell if one is within that margin. Signs are counted likewise. A percentage is null where the mean size is within the margin. Agreement between methods doesn't show that they're right.", "quantities": [{"quantity": "the binding energy against the free atoms or radicals, in eV, with the Fermi level at mid-gap in GaAs", "methods_and_checks": ["Plane-wave PAW DFT, with waves that fade out about a cutoff of 510 eV and end at 561, the one k-point (¼, ¼, ¼) and 0.01 eV of Gaussian smearing. The meta-GGA r²SCAN and the screened hybrid HSE06 each relaxed all the atoms, at a fixed lattice. The learned potential PET-MAD proposed the forms. Each defect is in its lowest held charge, and a group such as OH is whole unless a note says otherwise. A layer's band edges are calculated apart, in the same functional on a k-mesh, and lined up by the potential at its inner atoms. They are the bulk material's, and lack a thin layer's confinement, though a monolayer's are those of the lone sheet. A crystal's have r²SCAN's shift from spin–orbit coupling, which nothing else has, and a glass's lie in the tails of its bands. Against 10 measured activation energies of H₂'s reaction with dangling bonds and of the H's loss, with zero-point terms, HSE06 was 0.35 eV off on average (16% of their size). That missed our marks, but beat predicting no change between like cases. The others' mean misses were: HISS 0.36 eV (17%), r²SCAN 0.39 eV (18%). At the Si and Ge of a channel, its barriers counted from H₂ in the gas were on average 0.33 eV too low (21%), and its energies to free an H atom 0.48 eV too high (18%). Some of the measured barriers count from H₂ dissolved in the oxide, which could move that first error by 0.1 eV (6%) either way. Those are all in Si, SiGe, SiC or SiO₂, and no other material's, passivant's or step's energy was checked. r²SCAN's anharmonic X–H stretches were on average 2.6% from 12 measured ones, some of them on free surfaces. That failed our check, as it did no better between like cases than predicting no change. Against 10 measured levels of dangling bonds at Si and SiC under SiO₂, HSE06 was 0.58 eV off on average (28% of the gap). That failed our check, as it did no better between like cases than predicting no change. On Si its +1/0 levels were on average 0.31 eV too low (28%), and its 0/−1 levels 0.13 eV too high (12%). On SiC those of a C adatom over a second-layer C, which may not be the measured centre, were 2.01 eV too high (62%). Against 46 measured levels of main-group defects in bulk crystals, placed in the middle of such stacks' channels, HSE06 gave a value for 43, and was 0.13 eV off on average (7% of the gap). That missed our marks, but beat predicting no change between like cases. Against 24 measured levels of transition metals placed likewise, HSE06 was 0.18 eV off on average (13% of the gap). That passed our check. Against 9 measured levels in insulators, which are less surely assigned, HSE06 gave a value for 7, and was 0.54 eV off on average (8% of the insulator's calculated gap), mostly too low. That missed our marks, but beat predicting no change between like cases. Against 36 measured valence offsets at insulators, HSE06 was 0.73 eV off on average (36% of their size), mostly too low. That missed our marks, but beat predicting no change between like cases. HSE06's isotropic hyperfine couplings were a median of 22% from 9 measured ones. That missed our marks, but beat predicting no change between like cases. For Al₂O₃ on Ga-terminated GaAs(001), the HSE06 barrier for holes from GaAs into amorphous Al₂O₃, as a mean over its interfaces, is 0.04 eV (1%) under the median of 3 laboratories' measurements, which span 0.7 eV. For Al₂O₃ on Ga-terminated GaAs(001), the HSE06 barrier for electrons from the valence edge of GaAs into amorphous Al₂O₃, as a mean over its interfaces, is 0.83 eV (24%) under the median of 2 laboratories' measurements. "], "members": [{"member": "2 F", "note": "At mid-gap HSE06 has the charge +2 when bare, and 0 with the passivant. Bare: In HSE06 these atoms have left their sites in the clean stack, by up to 1.9 Å: in charge +2, Ga100, Al175 and Al201. The energies and levels of such a charge include that rearrangement. Bare: In charge 0 the atoms ended in different forms in HSE06 and r²SCAN, so part of their difference is one of structure. Bare: In HSE06's charge +2, +1 and 0 the stack has rebonded well beyond the defect, and an atom over 5 Å away has moved by over 1 Å. Its energy and levels include that rearrangement.", "HSE06": 8.35, "HISS": 8.77, "r²SCAN": 9.01}, {"member": "2 H", "note": "At mid-gap HSE06 has the charge +2 when bare, and +2 with the passivant. In HSE06's charge +4 the passivant has left the vacancy's neighbours, and bonds only to O116 and O112. That charge's energies and levels are those of the open vacancy with the passivant beside it. In HSE06's charge +3 the passivant has left the vacancy's neighbours, and bonds only to O116 and O112. That charge's energies and levels are those of the open vacancy with the passivant beside it. Bare: In HSE06 these atoms have left their sites in the clean stack, by up to 1.9 Å: in charge +2, Ga100, Al175 and Al201. The energies and levels of such a charge include that rearrangement. Bare: In charge 0 the atoms ended in different forms in HSE06 and r²SCAN, so part of their difference is one of structure. Bare: In HSE06's charge +2, +1 and 0 the stack has rebonded well beyond the defect, and an atom over 5 Å away has moved by over 1 Å. Its energy and levels include that rearrangement. With the passivant: In HSE06 these atoms have left their sites in the clean stack, by up to 1.7 Å: in charge +4 and +3, Al172, Al175 and Al201; in charge +2 and +1, Al172. The energies and levels of such a charge include that rearrangement. With the passivant: In HSE06's charge +4, +3 and −2 the stack has rebonded well beyond the defect, and an atom over 5 Å away has moved by over 1 Å. Its energy and levels include that rearrangement."}, {"member": "F", "note": "At mid-gap HSE06 has the charge +2 when bare, and +1 with the passivant. Bare: In HSE06 these atoms have left their sites in the clean stack, by up to 1.9 Å: in charge +2, Ga100, Al175 and Al201. The energies and levels of such a charge include that rearrangement. Bare: In charge 0 the atoms ended in different forms in HSE06 and r²SCAN, so part of their difference is one of structure. Bare: In HSE06's charge +2, +1 and 0 the stack has rebonded well beyond the defect, and an atom over 5 Å away has moved by over 1 Å. Its energy and levels include that rearrangement."}, {"member": "H", "note": "At mid-gap HSE06 has the charge +2 when bare, and +3 with the passivant. Bare: In HSE06 these atoms have left their sites in the clean stack, by up to 1.9 Å: in charge +2, Ga100, Al175 and Al201. The energies and levels of such a charge include that rearrangement. Bare: In charge 0 the atoms ended in different forms in HSE06 and r²SCAN, so part of their difference is one of structure. Bare: In HSE06's charge +2, +1 and 0 the stack has rebonded well beyond the defect, and an atom over 5 Å away has moved by over 1 Å. Its energy and levels include that rearrangement. With the passivant: In HSE06 these atoms have left their sites in the clean stack, by up to 2.8 Å: in charge +3, H258, Ga100 and Al175. The energies and levels of such a charge include that rearrangement. With the passivant: In HSE06's charge +3 the stack has rebonded well beyond the defect, and an atom over 5 Å away has moved by over 1 Å. Its energy and levels include that rearrangement. "}, {"member": "N", "note": "At mid-gap HSE06 has the charge +2 when bare, and −1 with the passivant. Bare: In HSE06 these atoms have left their sites in the clean stack, by up to 1.9 Å: in charge +2, Ga100, Al175 and Al201. The energies and levels of such a charge include that rearrangement. Bare: In charge 0 the atoms ended in different forms in HSE06 and r²SCAN, so part of their difference is one of structure. Bare: In HSE06's charge +2, +1 and 0 the stack has rebonded well beyond the defect, and an atom over 5 Å away has moved by over 1 Å. Its energy and levels include that rearrangement."}]}, {"quantity": "the energy that passivation takes up, in eV, with atoms exchanged with their elements and the Fermi level at mid-gap in GaAs", "methods_and_checks": ["Plane-wave PAW DFT, with waves that fade out about a cutoff of 510 eV and end at 561, the one k-point (¼, ¼, ¼) and 0.01 eV of Gaussian smearing. The meta-GGA r²SCAN and the screened hybrid HSE06 each relaxed all the atoms, at a fixed lattice. The learned potential PET-MAD proposed the forms. Each defect is in its lowest held charge, and a group such as OH is whole unless a note says otherwise. A layer's band edges are calculated apart, in the same functional on a k-mesh, and lined up by the potential at its inner atoms. They are the bulk material's, and lack a thin layer's confinement, though a monolayer's are those of the lone sheet. A crystal's have r²SCAN's shift from spin–orbit coupling, which nothing else has, and a glass's lie in the tails of its bands. Against 10 measured activation energies of H₂'s reaction with dangling bonds and of the H's loss, with zero-point terms, HSE06 was 0.35 eV off on average (16% of their size). That missed our marks, but beat predicting no change between like cases. The others' mean misses were: HISS 0.36 eV (17%), r²SCAN 0.39 eV (18%). At the Si and Ge of a channel, its barriers counted from H₂ in the gas were on average 0.33 eV too low (21%), and its energies to free an H atom 0.48 eV too high (18%). Some of the measured barriers count from H₂ dissolved in the oxide, which could move that first error by 0.1 eV (6%) either way. Those are all in Si, SiGe, SiC or SiO₂, and no other material's, passivant's or step's energy was checked. r²SCAN's anharmonic X–H stretches were on average 2.6% from 12 measured ones, some of them on free surfaces. That failed our check, as it did no better between like cases than predicting no change. Against 10 measured levels of dangling bonds at Si and SiC under SiO₂, HSE06 was 0.58 eV off on average (28% of the gap). That failed our check, as it did no better between like cases than predicting no change. On Si its +1/0 levels were on average 0.31 eV too low (28%), and its 0/−1 levels 0.13 eV too high (12%). On SiC those of a C adatom over a second-layer C, which may not be the measured centre, were 2.01 eV too high (62%). Against 46 measured levels of main-group defects in bulk crystals, placed in the middle of such stacks' channels, HSE06 gave a value for 43, and was 0.13 eV off on average (7% of the gap). That missed our marks, but beat predicting no change between like cases. Against 24 measured levels of transition metals placed likewise, HSE06 was 0.18 eV off on average (13% of the gap). That passed our check. Against 9 measured levels in insulators, which are less surely assigned, HSE06 gave a value for 7, and was 0.54 eV off on average (8% of the insulator's calculated gap), mostly too low. That missed our marks, but beat predicting no change between like cases. Against 36 measured valence offsets at insulators, HSE06 was 0.73 eV off on average (36% of their size), mostly too low. That missed our marks, but beat predicting no change between like cases. HSE06's isotropic hyperfine couplings were a median of 22% from 9 measured ones. That missed our marks, but beat predicting no change between like cases. For Al₂O₃ on Ga-terminated GaAs(001), the HSE06 barrier for holes from GaAs into amorphous Al₂O₃, as a mean over its interfaces, is 0.04 eV (1%) under the median of 3 laboratories' measurements, which span 0.7 eV. For Al₂O₃ on Ga-terminated GaAs(001), the HSE06 barrier for electrons from the valence edge of GaAs into amorphous Al₂O₃, as a mean over its interfaces, is 0.83 eV (24%) under the median of 2 laboratories' measurements. "], "members": [{"member": "2 F", "note": "At mid-gap HSE06 has the charge +2 when bare, and 0 with the passivant. Bare: In HSE06 these atoms have left their sites in the clean stack, by up to 1.9 Å: in charge +2, Ga100, Al175 and Al201. The energies and levels of such a charge include that rearrangement. Bare: In charge 0 the atoms ended in different forms in HSE06 and r²SCAN, so part of their difference is one of structure. Bare: In HSE06's charge +2, +1 and 0 the stack has rebonded well beyond the defect, and an atom over 5 Å away has moved by over 1 Å. Its energy and levels include that rearrangement.", "HSE06": -6.8, "HISS": -7.48, "r²SCAN": -7.3}, {"member": "2 H", "note": "At mid-gap HSE06 has the charge +2 when bare, and +2 with the passivant. In HSE06's charge +4 the passivant has left the vacancy's neighbours, and bonds only to O116 and O112. That charge's energies and levels are those of the open vacancy with the passivant beside it. In HSE06's charge +3 the passivant has left the vacancy's neighbours, and bonds only to O116 and O112. That charge's energies and levels are those of the open vacancy with the passivant beside it. Bare: In HSE06 these atoms have left their sites in the clean stack, by up to 1.9 Å: in charge +2, Ga100, Al175 and Al201. The energies and levels of such a charge include that rearrangement. Bare: In charge 0 the atoms ended in different forms in HSE06 and r²SCAN, so part of their difference is one of structure. Bare: In HSE06's charge +2, +1 and 0 the stack has rebonded well beyond the defect, and an atom over 5 Å away has moved by over 1 Å. Its energy and levels include that rearrangement. With the passivant: In HSE06 these atoms have left their sites in the clean stack, by up to 1.7 Å: in charge +4 and +3, Al172, Al175 and Al201; in charge +2 and +1, Al172. The energies and levels of such a charge include that rearrangement. With the passivant: In HSE06's charge +4, +3 and −2 the stack has rebonded well beyond the defect, and an atom over 5 Å away has moved by over 1 Å. Its energy and levels include that rearrangement."}, {"member": "F", "note": "At mid-gap HSE06 has the charge +2 when bare, and +1 with the passivant. Bare: In HSE06 these atoms have left their sites in the clean stack, by up to 1.9 Å: in charge +2, Ga100, Al175 and Al201. The energies and levels of such a charge include that rearrangement. Bare: In charge 0 the atoms ended in different forms in HSE06 and r²SCAN, so part of their difference is one of structure. Bare: In HSE06's charge +2, +1 and 0 the stack has rebonded well beyond the defect, and an atom over 5 Å away has moved by over 1 Å. Its energy and levels include that rearrangement."}, {"member": "H", "note": "At mid-gap HSE06 has the charge +2 when bare, and +3 with the passivant. Bare: In HSE06 these atoms have left their sites in the clean stack, by up to 1.9 Å: in charge +2, Ga100, Al175 and Al201. The energies and levels of such a charge include that rearrangement. Bare: In charge 0 the atoms ended in different forms in HSE06 and r²SCAN, so part of their difference is one of structure. Bare: In HSE06's charge +2, +1 and 0 the stack has rebonded well beyond the defect, and an atom over 5 Å away has moved by over 1 Å. Its energy and levels include that rearrangement. With the passivant: In HSE06 these atoms have left their sites in the clean stack, by up to 2.8 Å: in charge +3, H258, Ga100 and Al175. The energies and levels of such a charge include that rearrangement. With the passivant: In HSE06's charge +3 the stack has rebonded well beyond the defect, and an atom over 5 Å away has moved by over 1 Å. Its energy and levels include that rearrangement. "}, {"member": "N", "note": "At mid-gap HSE06 has the charge +2 when bare, and −1 with the passivant. Bare: In HSE06 these atoms have left their sites in the clean stack, by up to 1.9 Å: in charge +2, Ga100, Al175 and Al201. The energies and levels of such a charge include that rearrangement. Bare: In charge 0 the atoms ended in different forms in HSE06 and r²SCAN, so part of their difference is one of structure. Bare: In HSE06's charge +2, +1 and 0 the stack has rebonded well beyond the defect, and an atom over 5 Å away has moved by over 1 Å. Its energy and levels include that rearrangement."}]}, {"quantity": "the level +1/0 with the passivant, in eV over the valence edge of GaAs", "methods_and_checks": ["Plane-wave PAW DFT, with waves that fade out about a cutoff of 510 eV and end at 561, the one k-point (¼, ¼, ¼) and 0.01 eV of Gaussian smearing. The meta-GGA r²SCAN and the screened hybrid HSE06 each relaxed all the atoms, at a fixed lattice. The learned potential PET-MAD proposed the forms. Each defect is in its lowest held charge, and a group such as OH is whole unless a note says otherwise. A layer's band edges are calculated apart, in the same functional on a k-mesh, and lined up by the potential at its inner atoms. They are the bulk material's, and lack a thin layer's confinement, though a monolayer's are those of the lone sheet. A crystal's have r²SCAN's shift from spin–orbit coupling, which nothing else has, and a glass's lie in the tails of its bands. Against 10 measured activation energies of H₂'s reaction with dangling bonds and of the H's loss, with zero-point terms, HSE06 was 0.35 eV off on average (16% of their size). That missed our marks, but beat predicting no change between like cases. The others' mean misses were: HISS 0.36 eV (17%), r²SCAN 0.39 eV (18%). At the Si and Ge of a channel, its barriers counted from H₂ in the gas were on average 0.33 eV too low (21%), and its energies to free an H atom 0.48 eV too high (18%). Some of the measured barriers count from H₂ dissolved in the oxide, which could move that first error by 0.1 eV (6%) either way. Those are all in Si, SiGe, SiC or SiO₂, and no other material's, passivant's or step's energy was checked. r²SCAN's anharmonic X–H stretches were on average 2.6% from 12 measured ones, some of them on free surfaces. That failed our check, as it did no better between like cases than predicting no change. Against 10 measured levels of dangling bonds at Si and SiC under SiO₂, HSE06 was 0.58 eV off on average (28% of the gap). That failed our check, as it did no better between like cases than predicting no change. On Si its +1/0 levels were on average 0.31 eV too low (28%), and its 0/−1 levels 0.13 eV too high (12%). On SiC those of a C adatom over a second-layer C, which may not be the measured centre, were 2.01 eV too high (62%). Against 46 measured levels of main-group defects in bulk crystals, placed in the middle of such stacks' channels, HSE06 gave a value for 43, and was 0.13 eV off on average (7% of the gap). That missed our marks, but beat predicting no change between like cases. Against 24 measured levels of transition metals placed likewise, HSE06 was 0.18 eV off on average (13% of the gap). That passed our check. Against 9 measured levels in insulators, which are less surely assigned, HSE06 gave a value for 7, and was 0.54 eV off on average (8% of the insulator's calculated gap), mostly too low. That missed our marks, but beat predicting no change between like cases. Against 36 measured valence offsets at insulators, HSE06 was 0.73 eV off on average (36% of their size), mostly too low. That missed our marks, but beat predicting no change between like cases. HSE06's isotropic hyperfine couplings were a median of 22% from 9 measured ones. That missed our marks, but beat predicting no change between like cases. For Al₂O₃ on Ga-terminated GaAs(001), the HSE06 barrier for holes from GaAs into amorphous Al₂O₃, as a mean over its interfaces, is 0.04 eV (1%) under the median of 3 laboratories' measurements, which span 0.7 eV. For Al₂O₃ on Ga-terminated GaAs(001), the HSE06 barrier for electrons from the valence edge of GaAs into amorphous Al₂O₃, as a mean over its interfaces, is 0.83 eV (24%) under the median of 2 laboratories' measurements. "], "members": [{"member": "2 H", "note": "In HSE06 these two charges are never the lowest together. In HSE06's charge +4 the passivant has left the vacancy's neighbours, and bonds only to O116 and O112. That charge's energies and levels are those of the open vacancy with the passivant beside it. In HSE06's charge +3 the passivant has left the vacancy's neighbours, and bonds only to O116 and O112. That charge's energies and levels are those of the open vacancy with the passivant beside it. Bare: In HSE06 these atoms have left their sites in the clean stack, by up to 1.9 Å: in charge +2, Ga100, Al175 and Al201. The energies and levels of such a charge include that rearrangement. Bare: In charge 0 the atoms ended in different forms in HSE06 and r²SCAN, so part of their difference is one of structure. Bare: In HSE06's charge +2, +1 and 0 the stack has rebonded well beyond the defect, and an atom over 5 Å away has moved by over 1 Å. Its energy and levels include that rearrangement. With the passivant: In HSE06 these atoms have left their sites in the clean stack, by up to 1.7 Å: in charge +4 and +3, Al172, Al175 and Al201; in charge +2 and +1, Al172. The energies and levels of such a charge include that rearrangement. With the passivant: In HSE06's charge +4, +3 and −2 the stack has rebonded well beyond the defect, and an atom over 5 Å away has moved by over 1 Å. Its energy and levels include that rearrangement.", "HSE06": 0.15, "HISS": 0.23, "TASK": -0.45, "r²SCAN": -0.12}, {"member": "F", "note": "In HSE06 these two charges are never the lowest together. Bare: In HSE06 these atoms have left their sites in the clean stack, by up to 1.9 Å: in charge +2, Ga100, Al175 and Al201. The energies and levels of such a charge include that rearrangement. Bare: In charge 0 the atoms ended in different forms in HSE06 and r²SCAN, so part of their difference is one of structure. Bare: In HSE06's charge +2, +1 and 0 the stack has rebonded well beyond the defect, and an atom over 5 Å away has moved by over 1 Å. Its energy and levels include that rearrangement.", "HSE06": 1.85, "HISS": 2.11, "TASK": 1.83, "r²SCAN": 1.55}, {"member": "H", "note": "In HSE06 these two charges are never the lowest together. Bare: In HSE06 these atoms have left their sites in the clean stack, by up to 1.9 Å: in charge +2, Ga100, Al175 and Al201. The energies and levels of such a charge include that rearrangement. Bare: In charge 0 the atoms ended in different forms in HSE06 and r²SCAN, so part of their difference is one of structure. Bare: In HSE06's charge +2, +1 and 0 the stack has rebonded well beyond the defect, and an atom over 5 Å away has moved by over 1 Å. Its energy and levels include that rearrangement. With the passivant: In HSE06 these atoms have left their sites in the clean stack, by up to 2.8 Å: in charge +3, H258, Ga100 and Al175. The energies and levels of such a charge include that rearrangement. With the passivant: In HSE06's charge +3 the stack has rebonded well beyond the defect, and an atom over 5 Å away has moved by over 1 Å. Its energy and levels include that rearrangement. ", "HSE06": 1.53, "HISS": 1.65, "TASK": 1.45, "r²SCAN": 1.26}], "agreement": {"margin": 0.05, "HISS against HSE06": {"on_each_member's_sign": {"agree": 3, "disagree": 0}, "on_each_pair's_order": {"agree": 3, "disagree": 0}, "mean_difference": 0.153, "mean_absolute_difference_as_percent_of_the_mean_size": 13.0, "mean_absolute_difference_in_changes_between_members_as_percent_of_their_mean_size": 10.6}, "TASK against HSE06": {"on_each_member's_sign": {"agree": 2, "disagree": 1}, "on_each_pair's_order": {"agree": 3, "disagree": 0}, "mean_difference": -0.233, "mean_absolute_difference_as_percent_of_the_mean_size": 19.8, "mean_absolute_difference_in_changes_between_members_as_percent_of_their_mean_size": 34.1}, "r²SCAN against HSE06": {"on_each_member's_sign": {"agree": 2, "disagree": 1}, "on_each_pair's_order": {"agree": 3, "disagree": 0}, "mean_difference": -0.28, "mean_absolute_difference_as_percent_of_the_mean_size": 23.8, "mean_absolute_difference_in_changes_between_members_as_percent_of_their_mean_size": 1.8}}}, {"quantity": "the level 0/−1 with the passivant, in eV over the valence edge of GaAs", "methods_and_checks": ["Plane-wave PAW DFT, with waves that fade out about a cutoff of 510 eV and end at 561, the one k-point (¼, ¼, ¼) and 0.01 eV of Gaussian smearing. The meta-GGA r²SCAN and the screened hybrid HSE06 each relaxed all the atoms, at a fixed lattice. The learned potential PET-MAD proposed the forms. Each defect is in its lowest held charge, and a group such as OH is whole unless a note says otherwise. A layer's band edges are calculated apart, in the same functional on a k-mesh, and lined up by the potential at its inner atoms. They are the bulk material's, and lack a thin layer's confinement, though a monolayer's are those of the lone sheet. A crystal's have r²SCAN's shift from spin–orbit coupling, which nothing else has, and a glass's lie in the tails of its bands. Against 10 measured activation energies of H₂'s reaction with dangling bonds and of the H's loss, with zero-point terms, HSE06 was 0.35 eV off on average (16% of their size). That missed our marks, but beat predicting no change between like cases. The others' mean misses were: HISS 0.36 eV (17%), r²SCAN 0.39 eV (18%). At the Si and Ge of a channel, its barriers counted from H₂ in the gas were on average 0.33 eV too low (21%), and its energies to free an H atom 0.48 eV too high (18%). Some of the measured barriers count from H₂ dissolved in the oxide, which could move that first error by 0.1 eV (6%) either way. Those are all in Si, SiGe, SiC or SiO₂, and no other material's, passivant's or step's energy was checked. r²SCAN's anharmonic X–H stretches were on average 2.6% from 12 measured ones, some of them on free surfaces. That failed our check, as it did no better between like cases than predicting no change. Against 10 measured levels of dangling bonds at Si and SiC under SiO₂, HSE06 was 0.58 eV off on average (28% of the gap). That failed our check, as it did no better between like cases than predicting no change. On Si its +1/0 levels were on average 0.31 eV too low (28%), and its 0/−1 levels 0.13 eV too high (12%). On SiC those of a C adatom over a second-layer C, which may not be the measured centre, were 2.01 eV too high (62%). Against 46 measured levels of main-group defects in bulk crystals, placed in the middle of such stacks' channels, HSE06 gave a value for 43, and was 0.13 eV off on average (7% of the gap). That missed our marks, but beat predicting no change between like cases. Against 24 measured levels of transition metals placed likewise, HSE06 was 0.18 eV off on average (13% of the gap). That passed our check. Against 9 measured levels in insulators, which are less surely assigned, HSE06 gave a value for 7, and was 0.54 eV off on average (8% of the insulator's calculated gap), mostly too low. That missed our marks, but beat predicting no change between like cases. Against 36 measured valence offsets at insulators, HSE06 was 0.73 eV off on average (36% of their size), mostly too low. That missed our marks, but beat predicting no change between like cases. HSE06's isotropic hyperfine couplings were a median of 22% from 9 measured ones. That missed our marks, but beat predicting no change between like cases. For Al₂O₃ on Ga-terminated GaAs(001), the HSE06 barrier for holes from GaAs into amorphous Al₂O₃, as a mean over its interfaces, is 0.04 eV (1%) under the median of 3 laboratories' measurements, which span 0.7 eV. For Al₂O₃ on Ga-terminated GaAs(001), the HSE06 barrier for electrons from the valence edge of GaAs into amorphous Al₂O₃, as a mean over its interfaces, is 0.83 eV (24%) under the median of 2 laboratories' measurements. "], "members": [{"member": "2 H", "note": "In HSE06 these two charges are never the lowest together. In HSE06's charge +4 the passivant has left the vacancy's neighbours, and bonds only to O116 and O112. That charge's energies and levels are those of the open vacancy with the passivant beside it. In HSE06's charge +3 the passivant has left the vacancy's neighbours, and bonds only to O116 and O112. That charge's energies and levels are those of the open vacancy with the passivant beside it. Bare: In HSE06 these atoms have left their sites in the clean stack, by up to 1.9 Å: in charge +2, Ga100, Al175 and Al201. The energies and levels of such a charge include that rearrangement. Bare: In charge 0 the atoms ended in different forms in HSE06 and r²SCAN, so part of their difference is one of structure. Bare: In HSE06's charge +2, +1 and 0 the stack has rebonded well beyond the defect, and an atom over 5 Å away has moved by over 1 Å. Its energy and levels include that rearrangement. With the passivant: In HSE06 these atoms have left their sites in the clean stack, by up to 1.7 Å: in charge +4 and +3, Al172, Al175 and Al201; in charge +2 and +1, Al172. The energies and levels of such a charge include that rearrangement. With the passivant: In HSE06's charge +4, +3 and −2 the stack has rebonded well beyond the defect, and an atom over 5 Å away has moved by over 1 Å. Its energy and levels include that rearrangement.", "HSE06": 1.91, "HISS": 2.25, "TASK": 1.97, "r²SCAN": 1.56}, {"member": "F", "note": "In HSE06 these two charges are never the lowest together. Bare: In HSE06 these atoms have left their sites in the clean stack, by up to 1.9 Å: in charge +2, Ga100, Al175 and Al201. The energies and levels of such a charge include that rearrangement. Bare: In charge 0 the atoms ended in different forms in HSE06 and r²SCAN, so part of their difference is one of structure. Bare: In HSE06's charge +2, +1 and 0 the stack has rebonded well beyond the defect, and an atom over 5 Å away has moved by over 1 Å. Its energy and levels include that rearrangement.", "HISS": 0.73, "TASK": 0.32, "r²SCAN": 0.26}, {"member": "H", "note": "In HSE06 these two charges are never the lowest together. Bare: In HSE06 these atoms have left their sites in the clean stack, by up to 1.9 Å: in charge +2, Ga100, Al175 and Al201. The energies and levels of such a charge include that rearrangement. Bare: In charge 0 the atoms ended in different forms in HSE06 and r²SCAN, so part of their difference is one of structure. Bare: In HSE06's charge +2, +1 and 0 the stack has rebonded well beyond the defect, and an atom over 5 Å away has moved by over 1 Å. Its energy and levels include that rearrangement. With the passivant: In HSE06 these atoms have left their sites in the clean stack, by up to 2.8 Å: in charge +3, H258, Ga100 and Al175. The energies and levels of such a charge include that rearrangement. With the passivant: In HSE06's charge +3 the stack has rebonded well beyond the defect, and an atom over 5 Å away has moved by over 1 Å. Its energy and levels include that rearrangement. ", "HSE06": 0.77, "HISS": 0.88, "TASK": 0.64, "r²SCAN": 0.56}, {"member": "N", "note": "Bare: In HSE06 these atoms have left their sites in the clean stack, by up to 1.9 Å: in charge +2, Ga100, Al175 and Al201. The energies and levels of such a charge include that rearrangement. Bare: In charge 0 the atoms ended in different forms in HSE06 and r²SCAN, so part of their difference is one of structure. Bare: In HSE06's charge +2, +1 and 0 the stack has rebonded well beyond the defect, and an atom over 5 Å away has moved by over 1 Å. Its energy and levels include that rearrangement.", "HSE06": 0.03, "HISS": 0.16, "TASK": 0.0, "r²SCAN": -0.09}]}, {"quantity": "the level +1/−1 with the passivant, in eV over the valence edge of GaAs", "methods_and_checks": ["Plane-wave PAW DFT, with waves that fade out about a cutoff of 510 eV and end at 561, the one k-point (¼, ¼, ¼) and 0.01 eV of Gaussian smearing. The meta-GGA r²SCAN and the screened hybrid HSE06 each relaxed all the atoms, at a fixed lattice. The learned potential PET-MAD proposed the forms. Each defect is in its lowest held charge, and a group such as OH is whole unless a note says otherwise. A layer's band edges are calculated apart, in the same functional on a k-mesh, and lined up by the potential at its inner atoms. They are the bulk material's, and lack a thin layer's confinement, though a monolayer's are those of the lone sheet. A crystal's have r²SCAN's shift from spin–orbit coupling, which nothing else has, and a glass's lie in the tails of its bands. Against 10 measured activation energies of H₂'s reaction with dangling bonds and of the H's loss, with zero-point terms, HSE06 was 0.35 eV off on average (16% of their size). That missed our marks, but beat predicting no change between like cases. The others' mean misses were: HISS 0.36 eV (17%), r²SCAN 0.39 eV (18%). At the Si and Ge of a channel, its barriers counted from H₂ in the gas were on average 0.33 eV too low (21%), and its energies to free an H atom 0.48 eV too high (18%). Some of the measured barriers count from H₂ dissolved in the oxide, which could move that first error by 0.1 eV (6%) either way. Those are all in Si, SiGe, SiC or SiO₂, and no other material's, passivant's or step's energy was checked. r²SCAN's anharmonic X–H stretches were on average 2.6% from 12 measured ones, some of them on free surfaces. That failed our check, as it did no better between like cases than predicting no change. Against 10 measured levels of dangling bonds at Si and SiC under SiO₂, HSE06 was 0.58 eV off on average (28% of the gap). That failed our check, as it did no better between like cases than predicting no change. On Si its +1/0 levels were on average 0.31 eV too low (28%), and its 0/−1 levels 0.13 eV too high (12%). On SiC those of a C adatom over a second-layer C, which may not be the measured centre, were 2.01 eV too high (62%). Against 46 measured levels of main-group defects in bulk crystals, placed in the middle of such stacks' channels, HSE06 gave a value for 43, and was 0.13 eV off on average (7% of the gap). That missed our marks, but beat predicting no change between like cases. Against 24 measured levels of transition metals placed likewise, HSE06 was 0.18 eV off on average (13% of the gap). That passed our check. Against 9 measured levels in insulators, which are less surely assigned, HSE06 gave a value for 7, and was 0.54 eV off on average (8% of the insulator's calculated gap), mostly too low. That missed our marks, but beat predicting no change between like cases. Against 36 measured valence offsets at insulators, HSE06 was 0.73 eV off on average (36% of their size), mostly too low. That missed our marks, but beat predicting no change between like cases. HSE06's isotropic hyperfine couplings were a median of 22% from 9 measured ones. That missed our marks, but beat predicting no change between like cases. For Al₂O₃ on Ga-terminated GaAs(001), the HSE06 barrier for holes from GaAs into amorphous Al₂O₃, as a mean over its interfaces, is 0.04 eV (1%) under the median of 3 laboratories' measurements, which span 0.7 eV. For Al₂O₃ on Ga-terminated GaAs(001), the HSE06 barrier for electrons from the valence edge of GaAs into amorphous Al₂O₃, as a mean over its interfaces, is 0.83 eV (24%) under the median of 2 laboratories' measurements. "], "members": [{"member": "F", "note": "Bare: In HSE06 these atoms have left their sites in the clean stack, by up to 1.9 Å: in charge +2, Ga100, Al175 and Al201. The energies and levels of such a charge include that rearrangement. Bare: In charge 0 the atoms ended in different forms in HSE06 and r²SCAN, so part of their difference is one of structure. Bare: In HSE06's charge +2, +1 and 0 the stack has rebonded well beyond the defect, and an atom over 5 Å away has moved by over 1 Å. Its energy and levels include that rearrangement.", "HSE06": 1.16, "HISS": 1.42, "TASK": 1.07, "r²SCAN": 0.91}, {"member": "H", "note": "Bare: In HSE06 these atoms have left their sites in the clean stack, by up to 1.9 Å: in charge +2, Ga100, Al175 and Al201. The energies and levels of such a charge include that rearrangement. Bare: In charge 0 the atoms ended in different forms in HSE06 and r²SCAN, so part of their difference is one of structure. Bare: In HSE06's charge +2, +1 and 0 the stack has rebonded well beyond the defect, and an atom over 5 Å away has moved by over 1 Å. Its energy and levels include that rearrangement. With the passivant: In HSE06 these atoms have left their sites in the clean stack, by up to 2.8 Å: in charge +3, H258, Ga100 and Al175. The energies and levels of such a charge include that rearrangement. With the passivant: In HSE06's charge +3 the stack has rebonded well beyond the defect, and an atom over 5 Å away has moved by over 1 Å. Its energy and levels include that rearrangement. ", "HSE06": 1.15, "HISS": 1.27, "TASK": 1.05, "r²SCAN": 0.91}], "agreement": {"margin": 0.05, "HISS against HSE06": {"on_each_member's_sign": {"agree": 2, "disagree": 0}, "on_each_pair's_order": {"agree": 0, "disagree": 0, "too_close_to_tell": 1}, "mean_difference": 0.19, "mean_absolute_difference_as_percent_of_the_mean_size": 16.5, "mean_absolute_difference_in_changes_between_members_as_percent_of_their_mean_size": null}, "TASK against HSE06": {"on_each_member's_sign": {"agree": 2, "disagree": 0}, "on_each_pair's_order": {"agree": 0, "disagree": 0, "too_close_to_tell": 1}, "mean_difference": -0.095, "mean_absolute_difference_as_percent_of_the_mean_size": 8.2, "mean_absolute_difference_in_changes_between_members_as_percent_of_their_mean_size": null}, "r²SCAN against HSE06": {"on_each_member's_sign": {"agree": 2, "disagree": 0}, "on_each_pair's_order": {"agree": 0, "disagree": 0, "too_close_to_tell": 1}, "mean_difference": -0.245, "mean_absolute_difference_as_percent_of_the_mean_size": 21.2, "mean_absolute_difference_in_changes_between_members_as_percent_of_their_mean_size": null}}}]}